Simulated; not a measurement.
{"formula": "LiCa3OsO6", "space_group": "R-3c", "property": "altermagnetism and spin splitting", "method": {"name": "r²SCAN", "program": "dft", "known_error": "Its classing of a given order agreed with a second analysis for all 137 antiferromagnets in our tests, and r²SCAN overstated the largest splitting by 40% in the one metal that we set against photoemission (Yang et al., arXiv:2405.12575)."}, "notes": ["A mean splitting is over a k-mesh with points where symmetry allows no splitting, which in our tests made it typically 5% too low, and can hide most of a small one.", "The search can miss an order that alternates from cell to cell, which would be no altermagnet. In our tests on 166 altermagnets that such a search had put below all other sorts of order, a missed one cut that lead by over 25% in a quarter of them, and lay below the altermagnet in two.", "The remaining notes are on the crystal's structure and ground state.", "With spin–orbit coupling a gap in r²SCAN is usually too narrow, so it needn't be nearer the real one than the gap without.", "The magnetic orders were compared without spin–orbit coupling, which is strong on Os, and can change which is lowest.", "r²SCAN can choose the wrong magnetic order, or give one to a crystal that really has none."], "caution": "The crystal's structure or ground state is in some doubt; see the notes after the results.", "structure": {"cell": {"a": 9.254, "c": 10.747}, "sites": [["Li", "6a", 0, 0, 0.25], ["Ca", "18e", 0.3542, 0, 0.25], ["Os", "6b", 0, 0, 0], ["O", "36f", 0.0288, 0.1847, 0.3936]], "relaxed_in": "r²SCAN", "starting_structure": "a measured one from the Crystallography Open Database"}, "values": {"is_altermagnet": true, "largest_spin_moment_within_a_sphere_μB": 1.32, "wave_type": "g", "mean_splitting_in_the_top_1_eV_of_filled_states_eV": 0.006, "mean_splitting_in_the_bottom_1_eV_of_empty_states_eV": 0.006, "largest_splitting_in_those_filled_states_eV": 0.041, "is_clearly_below_other_sorts_of_order": true, "best_other_order_less_best_altermagnet_meV_per_magnetic_atom": 14}, "measured": ["Measured: ordered moment 2.2 μB (for Os, neutron powder diffraction)."], "ground_state": {"method": "r²SCAN", "program": "dft", "energy_above_hull_meV_per_atom": 0, "magnetic_order": "antiferromagnetic"}, "notes_on_the_results": {"notes": ["In the calculated order, spins are opposed in all of the Os–Os pairs at 5.37 Å and in all at 5.64 Å. The real crystal's pattern can be another.", "It is an altermagnet, of g-wave type. No translation or inversion takes one spin's atoms to the other's, but a twofold rotation does. So the two spins' bands are split, with a sign that changes across four surfaces through Γ. Of the orders that were searched, the best that isn't an altermagnet lies 14 meV per Os higher. That compares the best order of each sort on the structure and k-points of the search's rougher runs, and so leaves out what each gains by relaxing. Some planes of its magnetic atoms lie 4.6 Å apart, and with the spins reversed in every other period across those it would be no altermagnet. With no atom moved, that order lies 14 meV per Os higher. The energy that is given for the best other order counts that one too.", "The splittings leave out spin–orbit coupling, and are between each band and the same band of the other spin at its k-point. The largest splitting found in the top 1 eV of the filled states is 0.041 eV, between −0.08 and −0.04 eV from the valence top, at a point near k = (0.21, 0.14, 0.5). Bands are paired in order of energy, which understates a splitting where they cross. Here k is in the reciprocal axes of the conventional cell. Spin–orbit coupling can quench or turn the moments of Os, so the real order is unsure.", "The remaining notes are on the crystal's structure and ground state.", "Without a U, the gap in r²SCAN of a compound with moments on an open d shell can be several times too narrow."]}, "run_times": {"this_property": ["r²SCAN single point, 2 runs (spin-polarised): 12 s (22 atoms, 4×4×4 k-mesh) and 16 s (44 atoms, 32 k-points) on 16 vCPUs (AMD EPYC)."]}}